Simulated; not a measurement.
{"formula": "CsGdCoO3", "space_group": "Cmcm", "property": "a calculation that gave no result", "of": {"calculation": "magnetocrystalline anisotropy", "settings": {"functional": "r2SCAN", "self-consistent": true}}, "method": {"name": "magnetocrystalline anisotropy, for the crystal as relaxed in r²SCAN+U (U = 2.3 eV on Co)", "program": "dft"}, "notes": ["The remaining notes are on the crystal's structure and ground state.", "In our tests on oxides, the gap in r²SCAN with a U missed measured ones by 0.5 eV on average, and was about as often too wide as too narrow.", "r²SCAN+U can choose the wrong magnetic order, or give one to a crystal that really has none."], "caution": "The crystal's structure or ground state is in some doubt; see the notes after the results.", "structure": {"cell": {"a": 3.608, "b": 13.264, "c": 9.322}, "sites": [["Cs", "4c", 0, 0.2725, 0.25], ["Gd", "4a", 0, 0, 0], ["Co", "4c", 0, 0.5471, 0.25], ["O", "4c", 0, 0.9704, 0.25], ["O", "8f", 0, 0.3974, 0.5595]], "relaxed_in": "r²SCAN+U (U = 2.3 eV on Co)", "starting_structure": "a calculated one from the Open Quantum Materials Database"}, "ground_state": {"method": "r²SCAN+U", "program": "dft", "energy_above_hull_meV_per_atom": 32, "magnetic_order": "ferrimagnetic", "kind_of_order_is_decided_in_this_method": false}, "notes_on_the_results": {"notes": ["The anisotropy is not settled, since the spins' response to spin–orbit coupling comes out unstable. An unstable response may be the method's fault, or the calculated collinear order may be no minimum.", "The remaining notes are on the crystal's structure and ground state.", "The magnetic order is undecided, since the lowest states are too close to rank with confidence."]}, "run_times": {"this_calculation": ["r²SCAN single point with force-theorem magnetic anisotropy, stopped by an error, 3 runs (12 atoms, 60 k-points, spin-polarised): 30 to 47 s each on 16 vCPUs (Intel Xeon), summing to 2.0 min."]}}